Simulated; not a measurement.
{"formula": "Cs3MnF6", "space_group": "I4/mmm", "property": "Bader charges", "method": {"name": "r²SCAN+U (U = 1.7 eV on Mn), with Bader's analysis of the density", "program": "our DFT code", "known_error": "In our tests on over 100 crystals, our DFT code's and VASP's mean charges of an element differed by 0.01 e in the median, and by about 0.3 e at most, in perchlorates, where our DFT code's match a calculation with all the electrons."}, "notes": ["Sites are numbered by element in the order of the structure's list, and are given only where an element's atoms differ by 0.05 e or more.", "A Bader charge is not an oxidation state: in a salt it's usually smaller, and in an alloy it also counts how the atoms share the space.", "Our own script averages the atoms' charges, and gives any maximum of the density on a bond between two like atoms of a non-metal or metalloid to those atoms.", "The remaining notes are on the crystal's structure and ground state.", "In our tests on five chlorides and bromides, the gap in r²SCAN with a U was up to 1.5 eV too narrow. We have tested no fluoride, whose gap may be several eV too narrow.", "r²SCAN+U can choose the wrong magnetic order, or give one to a crystal that really has none."], "caution": "The crystal's structure or ground state is in some doubt; see the notes after the results.", "structure": {"cell": {"a": 6.59, "c": 9.779}, "sites": [["Cs", "2a", 0, 0, 0], ["Cs", "4d", 0, 0.5, 0.25], ["Mn", "2b", 0, 0, 0.5], ["F", "4e", 0, 0, 0.2855], ["F", "8h", 0.2993, 0.2993, 0]], "relaxed_in": "r²SCAN+U (U = 1.7 eV on Mn)", "starting_structure": "a calculated one, made by putting other elements into a structure from the Materials Project or the Crystallography Open Database and relaxing it with the learned potential PET-OMat"}, "values": {"mean_charges_e": {"Cs": 0.92, "Mn": 2.04, "F": -0.8}, "charges_of_unlike_sites_e": {"F1": -0.85, "F2": -0.77}, "mean_basin_volumes_Å3": {"Cs": 35.5, "Mn": 7.5, "F": 16.4}}, "ground_state": {"method": "r²SCAN+U", "program": "our DFT code", "energy_above_hull_meV_per_atom": 16, "magnetic_order": "ferromagnetic", "kind_of_order_is_decided_in_this_method": false}, "notes_on_the_results": {"notes": ["The remaining notes are on the crystal's structure and ground state.", "Another structure of this formula, one built by analogy in space group P4/mnc, lies 8 meV per atom below the crystal.", "The magnetic order is undecided, since the lowest states are too close to rank with confidence."]}, "run_times": {"this_property": ["Our DFT code, r²SCAN+U single point with Bader charges (10 atoms, 6×6×6 k-mesh, spin-polarised): 29 s on 4 vCPUs (AMD EPYC)."]}}